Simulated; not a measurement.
{"formula": "Fe(OH)Br", "space_group": "C2/m", "property": "one free layer's structure and bands, and the energy to peel it off the crystal", "method": {"name": "r²SCAN+U+rVV10 (U = 2.5 eV on Fe), with HSE06 for the gap that is marked so", "program": "dft", "known_error": "Layers with moments or a Hubbard U are all but untested against measurement, and in our tests of r²SCAN+rVV10 on others its exfoliation energies lay within the wide scatter of measurements for three crystals and 35% under the one measurement for a fourth, the gaps of 11 monolayers were on average a fifth narrower than tunnelling spectra give on a substrate (which itself narrows them), and the ionisation energies of three dichalcogenides were within 0.15 eV of the usual values on a substrate, so that with the narrow gaps their affinities came out 0.4 to 0.6 eV too large, while wide-gap BN's ionisation energy was 1.5 eV too small. Those tests were all without HSE06."}, "notes": ["The layers touch through hydrogen atoms and may be held by hydrogen bonds, which hold none of the crystals in our tests.", "The gap is called direct or indirect in the zone of the layer's magnetic cell.", "X lies along the layer's a, and Y along its b.", "The layer's gap and levels depend on the Hubbard U, and on the program: in our tests on three such layers, two programs' gaps differed by 0.03 to 0.5 eV.", "The layer's values leave out spin–orbit coupling.", "The free layer keeps the order of spins that it has within the crystal, and no other was tried.", "The shortest contact between the crystal's layers is H–Br.", "The layer was relaxed with about 14 Å of vacuum between its images, keeping its symmetry, and wasn't tested for distortions or unstable vibrations. Its cell is converged to about 0.3% by its stress, with any steps made between relaxations in fixed cells.", "The space group and the ground state are the bulk crystal's, as are the sizes of the errors in the later notes, though their warnings about the method hold for the layer too.", "The remaining notes are on the crystal's structure and ground state.", "In our tests on oxides, the gap in r²SCAN with a U missed measured ones by 0.5 eV on average, and was about as often too wide as too narrow.", "r²SCAN+U+rVV10 can choose the wrong magnetic order, or give one to a crystal that really has none."], "caution": "Some of these results are doubtful; see the notes after them.", "structure": {"free_layer": {"layer_group_in_its_standard_setting": "p2_1/m11", "cell": {"a": 5.835, "b": 7.095, "gamma": 90.02}, "columns": ["element", "x", "y", "height_Å", "moment_within_its_sphere_μB"], "atoms": [["Fe", 0.2727, 0.3744, -0.07, -3.45], ["Fe", 0.2727, 0.8744, -0.07, 3.45], ["Fe", 0.7273, 0.1256, 0.07, -3.45], ["Fe", 0.7273, 0.6256, 0.07, 3.45], ["O", 0.4015, 0.1243, -0.91, -0.01], ["O", 0.4015, 0.6243, -0.91, 0.01], ["O", 0.5985, 0.3757, 0.91, -0.01], ["O", 0.5985, 0.8757, 0.91, 0.01], ["H", 0.4, 0.1245, -1.873, 0.0], ["H", 0.4, 0.6245, -1.873, 0.0], ["H", 0.6, 0.3755, 1.873, 0.0], ["H", 0.6, 0.8755, 1.873, 0.0], ["Br", 0.9115, 0.3752, -1.648, -0.02], ["Br", 0.9115, 0.8752, -1.648, 0.02], ["Br", 0.0885, 0.1248, 1.648, -0.02], ["Br", 0.0885, 0.6248, 1.648, 0.02]], "relaxed_in": "r²SCAN+U+rVV10 (U = 2.5 eV on Fe)"}, "bulk_crystal": {"cell": {"a": 11.76, "b": 3.548, "c": 5.993, "beta": 109.72}, "sites": [["Fe", "4i", 0.238, 0, 0.2733], ["O", "4i", 0.3325, 0, 0.6489], ["H", "4i", 0.4199, 0, 0.6996], ["Br", "4i", 0.1069, 0, 0.8192]], "relaxed_in": "r²SCAN+U+rVV10 (U = 2.5 eV on Fe)", "starting_structure": "a calculated one, made by putting other elements into a structure from the Materials Project or the Crystallography Open Database and relaxing it with the learned potential PET-OMat"}}, "values": {"exfoliation_energy_meV_per_Å2": 26.3, "exfoliation_energy_meV_per_atom": 70, "layer_band_gap_eV": 3.29, "layer_gap_is_direct": null, "layer_least_direct_gap_eV": 3.32, "layer_least_direct_gap_at": "Γ", "layer_band_gap_hse06_eV": 3.89, "layer_ionisation_energy_eV": 5.62, "layer_electron_affinity_eV": 2.33, "layer_magnetic_order": "antiferromagnetic", "layer_thickness_between_outermost_nuclei_Å": 3.75, "layer_strain_when_freed_percent": {"least": -2.6, "greatest": 0.0}, "layer_spacing_in_the_crystal_Å": 5.54, "shortest_contact_between_layers_Å": 2.72}, "ground_state": {"method": "r²SCAN+U+rVV10", "program": "dft", "energy_above_hull_meV_per_atom": 0, "magnetic_order": "antiferromagnetic"}, "notes_on_the_results": {"notes": ["The layer's gap comes out indirect, with its valence top at X and its conduction bottom at Γ, but by under 0.1 eV, too little for the method to settle.", "In HSE06, by the DFT code, at the same positions and without spin–orbit coupling, the layer's gap is 3.89 eV. The crystal's gap in HSE06 is 3.88 eV.", "The cell given is the layer's magnetic one, with 2 times the area of its chemical cell.", "Its electrons with a Hubbard U keep the orbitals that they fill in the crystal.", "The remaining notes are on the crystal's structure and ground state.", "The lowest calculated mixture of competing phases rests on the fitted energy of Fe, with which that metal's compounds are usually off by 0.1 eV for each of its atoms, and seldom by over 0.3. Alloys and other metal-rich compounds of Fe are left out in r²SCAN+U+rVV10, and one of them might lower the mixture."]}, "run_times": {"this_property": ["r²SCAN+U+rVV10 single point, 12 runs (16 atoms, spin-polarised): from 9 s (80 k-points) to 20 s (16 k-points, cell with vacuum) on 16 vCPUs, summing to 2.4 min.", "r²SCAN+U+rVV10 relaxation in a fixed cell, 8 runs (16 atoms, spin-polarised): from 18 s (80 k-points, 7 steps) to 69 s (16 k-points, cell with vacuum, 4 steps) on 16 vCPUs, summing to 4.2 min.", "r²SCAN+U+rVV10 single point with band energies, 2 runs (16 atoms, 16 k-points, spin-polarised, cell with vacuum): 34 s (bands at 24 k-points) and 42 s (bands at 54 k-points) on 16 vCPUs (AMD EPYC).", "HSE06 single point with band energies (16 atoms, 8 k-points, bands at 2 k-points, spin-polarised, cell with vacuum): 42 s on 32 vCPUs (Intel Xeon).", "HSE06 single point with band energies (16 atoms, 24 k-points, bands at 4 k-points, spin-polarised): 15 s on 16 vCPUs (AMD EPYC).", "Together these used 2.5 vCPU-hours."]}}